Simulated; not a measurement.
{"formula": "MgCr3O9", "space_group": "Cc", "property": "band gap", "method": {"name": "HSE06, without phonons or spin–orbit coupling", "program": "dft", "known_error": "In our tests on 44 magnetic insulators of 3d metals, HSE06 missed the measured gap, mostly an edge of absorption, by 0.7 eV on average, and was usually too wide."}, "notes": ["Coordinates of k are in the reciprocal axes of the conventional cell.", "The remaining notes are on the crystal's structure and ground state.", "r²SCAN+U can choose the wrong magnetic order, or give one to a crystal that really has none."], "values": {"band_gap_eV": 2.26, "gap_type": "direct", "valence_top_at": "zone-boundary point k = (0, 0, 0.5)", "conduction_bottom_at": "zone-boundary point k = (0, 0, 0.5)", "least_direct_gap_eV": 2.26, "sizes_of_the_largest_moments_within_atomic_spheres_μB": {"Cr": 0.73}}, "structure": {"cell": {"a": 14.083, "b": 6.936, "c": 10.163, "beta": 126.91}, "sites": [["Mg", "4a", 0, 0.2337, 0], ["Cr", "4a", 0.1297, 0.4167, 0.8209], ["Cr", "4a", 0.2606, 0.0494, 0.7687], ["Cr", "4a", 0.3686, 0.3981, 0.6799], ["O", "4a", 0.0296, 0.342, 0.8394], ["O", "4a", 0.0873, 0.4638, 0.1574], ["O", "4a", 0.1438, 0.0447, 0.1061], ["O", "4a", 0.2301, 0.4429, 0.4925], ["O", "4a", 0.2238, 0.2151, 0.8529], ["O", "4a", 0.3397, 0.1154, 0.4012], ["O", "4a", 0.3443, 0.1567, 0.7219], ["O", "4a", 0.3878, 0.4639, 0.3212], ["O", "4a", 0.4733, 0.3916, 0.659]], "relaxed_in": "r²SCAN+U (U = 1 eV on Cr)", "starting_structure": "a calculated one from the Alexandria database"}, "ground_state": {"method": "r²SCAN+U", "program": "dft", "energy_above_hull_meV_per_atom": 113, "band_gap_eV": 0.89, "magnetic_order": "antiferromagnetic"}, "notes_on_the_results": {"notes": ["The conduction bands are as low at Γ, to within 0.01 eV."]}, "run_times": {"this_property": ["HSE06 single point with band energies (26 atoms, 18 k-points, bands at 4 k-points, spin-polarised): 1.7 min on 16 vCPUs (AMD EPYC)."]}}